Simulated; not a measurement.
{"formula": "CdInPS", "space_group": "R3m", "property": "spin–orbit splittings at the band edges", "method": {"name": "r²SCAN with spin–orbit coupling", "program": "dft", "known_error": "In our tests on 11 semiconductors with no atom heavier than tellurium, r²SCAN's split-off energies were typically 5% under the measured ones (in Carrier and Wei, arXiv:cond-mat/0403409), while its gaps are usually too narrow, and its spin splittings have had only one test against measurement (Sakano et al., arXiv:1205.3005)."}, "notes": ["The bands, and so the gap, were made self-consistent with spin–orbit coupling, with no atom moved.", "The remaining notes are on the crystal's structure and ground state.", "The gap in r²SCAN+rVV10 is typically 20 to 30% too narrow, by our tests."], "structure": {"cell": {"a": 4.146, "c": 20.379}, "sites": [["Cd", "3a", 0, 0, 0], ["In", "3a", 0, 0, 0.4965], ["P", "3a", 0, 0, 0.1241], ["S", "3a", 0, 0, 0.6206]], "relaxed_in": "r²SCAN+rVV10", "starting_structure": "a calculated one, made by putting other elements into a structure from the Materials Project or the Crystallography Open Database and relaxing it with the learned potential PET-OMat"}, "values": {"r²SCAN_gap_without_the_coupling_eV": 1.19, "r²SCAN_gap_with_the_coupling_eV": 1.15, "valence_top_at": "Γ", "conduction_bottom_at": "Γ", "valence_spin_splitting_meV": 0, "valence_spin_splitting_coefficient_α_eV_Å": "under 0.05", "conduction_spin_splitting_meV": 0, "conduction_spin_splitting_coefficient_α_eV_Å": "under 0.05"}, "ground_state": {"method": "r²SCAN+rVV10", "program": "dft", "energy_above_hull_meV_per_atom": 12, "magnetic_order": "none"}, "notes_on_the_results": {"notes": ["Without the coupling, the valence edge at Γ has three levels within 235 meV. With it, the second pair of levels there lies 71 meV lower than the first, and the third 273 meV lower. The closest fit to one threefold level has a split-off energy of 92 meV, with the reverse of the coupling's sign in p orbitals. That doesn't count as a value, since unrelated levels can fit an energy so far under their spread by chance.", "Without the coupling, the conduction edge isn't a threefold level that lies clear of the other bands, so it gets no split-off energy.", "Spins at the valence edge: the band's two branches lie within 1 meV of each other. Near Γ they have no splitting that is linear in k, or one with a coefficient under 0.05 eV Å.", "Spins at the conduction edge: the band's two branches lie within 1 meV of each other. Near Γ they have no splitting that is linear in k, or one with a coefficient under 0.05 eV Å."]}, "run_times": {"this_property": ["r²SCAN single point, 2 runs (4 atoms): 3 s (108 k-points) and 7 s (392 k-points) on 4 vCPUs.", "r²SCAN single point with band energies, 2 runs (4 atoms, 108 k-points): 4 s (bands at 3 k-points) and 8 s (bands at 68 k-points) on 4 vCPUs (Intel Xeon).", "r²SCAN+SOC single point with band energies (4 atoms, 108 k-points, with a search for the band edges): 20 s on 16 vCPUs (AMD EPYC).", "Together these used 6.8 vCPU-minutes."]}}